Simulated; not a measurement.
{"formula": "Sm3MnGaS7", "space_group": "P6_3", "property": "piezoelectric response", "method": {"name": "r²SCAN, from the Berry phases and stresses of strained cells, the Born charges and the vibrations at Γ, at 0 K, with those charges from Berry phases, and with the electronic permittivity in HSE06, in its magnetic order", "program": "our DFT code", "known_error": "In our tests of r²SCAN on three crystals like wurtzite, d₃₃ was 2 to 20% from the measured one, and a soft crystal's coefficients, or those whose electrons' and atoms' parts largely cancel, can be much further off; none of those tests used our PAW files with 4f in the core or was on a magnet."}, "notes": ["The coefficients are the independent ones of one domain, in Voigt's notation, with x along a and y in the plane of a and b. e is for a held strain, and d for a free crystal. Both change sign in the inverted crystal.", "The remaining notes are on the crystal's structure and ground state.", "Sm is calculated as trivalent, with its 4f electrons held in the core, so their moment and levels are left out. Its PAW file is pslibrary's, regenerated with an added f projector that was set by agreement with VASP.", "Sm's empty 4f level may really lie below the conduction band, and narrow the gap.", "r²SCAN can choose the wrong magnetic order, or give one to a crystal that really has none."], "caution": "Some of these results are doubtful; see the notes after them.", "structure": {"cell": {"a": 9.863, "c": 6.159}, "sites": [["Sm", "6c", 0.1511, 0.3781, 0], ["Mn", "2a", 0, 0, 0.31], ["Ga", "2b", "1/3", "2/3", 0.4223], ["S", "2b", "1/3", "2/3", 0.7868], ["S", "6c", 0.1, 0.2398, 0.5751], ["S", "6c", 0.0928, 0.5728, 0.2692]], "relaxed_in": "r²SCAN", "starting_structure": "a calculated one from the Materials Project"}, "values": {"largest_longitudinal_e_C_per_m2": 1.42, "largest_longitudinal_d_pC_per_N": 26.8, "largest_shear_d_pC_per_N": 27.9, "size_of_hydrostatic_d_pC_per_N": 8.9, "largest_longitudinal_g_mV_m_per_N": 136, "largest_thickness_coupling_k2_percent": 13.1, "largest_shear_thickness_coupling_k2_percent": 10.0, "largest_clamped_film_e31f_C_per_m2": 0.85, "largest_harvesting_figure_GPa": 4.0, "e_C_per_m2": {"e14": -0.02, "e15": 0.07, "e31": 0.06, "e33": -1.42}, "d_pC_per_N": {"d14": -0.5, "d15": 1.7, "d31": 9.0, "d33": -26.8}, "elastic_constants_GPa": {"C11": 113, "C12": 35.5, "C13": 47.4, "C33": 84.5, "C44": 41.1}}, "ground_state": {"method": "r²SCAN", "program": "our DFT code", "energy_above_hull_meV_per_atom": 0, "magnetic_order_without_4f_moments": "antiferromagnetic"}, "notes_on_the_results": {"notes": ["Perturbation theory here doesn't take r²SCAN with spin, so the electronic permittivity, on which k² and g rest in part, is HSE06's. The field's k-mesh was a little too coarse. So HSE06's response is corrected by half of the change that PBEsol+U shows from that mesh to a converged one, since HSE06's electronic permittivity changed by about that share in our tests. Uncorrected, the mean electronic permittivity is 6.39. In our tests HSE06's electronic permittivity was 5% below the measured one in MnO, and 7 to 25% below PBEsol+U's in four oxides.", "The longitudinal e is largest in size along c, at −1.42 C/m². Of that, −0.14 comes from the electrons with the atoms held, and −1.28 from the atoms' shifts, to which the vibration at 171 cm⁻¹ (54% S, 34% Sm and 12% Mn, by kinetic energy) gives −0.68.", "A plate's most nearly longitudinal thickness vibration has a coupling k² of up to 13.1%, with the plate's normal along c. Along it, the static permittivity with the cell held is 17.8, and the stiffness against stretching is 84 GPa. A shear thickness vibration's k² is up to 10.0%, with the normal along any direction 33° from c. Its motion is along (x, y, z) = (0.77, 0.00, −0.64) if the normal lies between x and z, with an e of 0.67 C/m² in size and a stiffness at zero field of 26.4 GPa. The static permittivity along that normal is 17.1.", "In a film that its substrate holds in the plane, the transverse coefficient e₃₁,f, which is the charge on its faces for a stretch in the plane, is up to 0.85 C/m² in size, with the film's normal along c. With that normal, e₃₁,f is +0.85 C/m² for any stretch in the plane. Of the +0.85, +0.10 comes from the electrons with the atoms held, and +0.75 from the atoms' shifts. The harvesting figure e₃₁,f²/ε is up to 4.0 GPa, with the normal along c, where the film's relative permittivity is 20.5.", "In size, the largest longitudinal d is 26.8 pC/N, along c. The largest voltage coefficient g of a plate with electrodes on its faces, which is d over the free crystal's permittivity, both along its normal, is 136 mV m/N, along c. The largest shear coefficient of any cut is 27.9 pC/N in size, with the field along any direction 35° from c, and the shear in a plane that contains the field. The hydrostatic coefficient, which is the polarisation that an equal pressure on all sides gives, is 8.9 pC/N in size. For a field along the polar axis, in whichever sense gives the larger result, the least of the three principal strain coefficients is −9.0 pC/N.", "For comparison, the crystal was relaxed again and calculated wholly in PBEsol, with a U of 3.9 eV on Mn. Its volume there is 3.5% smaller. Its gap on the k-mesh is then 2.08 eV. That gives a largest longitudinal e of 1.57 C/m² and d of 42.0 pC/N. That relaxation, and any run in PBEsol with phonons or Berry phases, count in this record's times, but not in its values.", "The remaining notes are on the crystal's structure and ground state.", "Without a U, the gap in r²SCAN of a compound with moments on an open d shell can be several times too narrow."]}, "run_times": {"this_property": ["Our DFT code, r²SCAN finite-difference Γ-point phonons with their ground state (24 atoms, 45 k-points, spin-polarised): 22 min on 16 vCPUs (AMD EPYC).", "Our DFT code, r²SCAN single point with Berry-phase polarisation, 30 runs (24 atoms, spin-polarised): from 18 s (45 k-points) to 82 s (96 k-points) on 16 vCPUs (AMD EPYC), summing to 18 min.", "Our DFT code, HSE06 single point (24 atoms, 12 k-points, spin-polarised): 4.3 min on 16 vCPUs (AMD EPYC).", "Our DFT code, HSE06 DFPT permittivity and Born charges with their ground state (24 atoms, 12 k-points, spin-polarised): 19 min on 32 vCPUs (AMD EPYC).", "Our DFT code, PBEsol+U single point (24 atoms, 36 k-points, spin-polarised): 62 s on 4 vCPUs (AMD EPYC).", "Our DFT code, PBEsol+U single point, 2 runs (24 atoms, 96 k-points, spin-polarised): 33 to 34 s each on 16 vCPUs (AMD EPYC).", "Our DFT code, PBEsol+U single point with band energies, 8 runs (24 atoms, 96 k-points, spin-polarised): from 42 s (bands at 7 k-points) to 1.7 min (bands at 97 k-points) on 16 vCPUs (AMD EPYC), summing to 8.4 min.", "Our DFT code, PBEsol+U DFPT permittivity and Born charges with their ground state (24 atoms, 12 k-points, spin-polarised): 90 s on 16 vCPUs (AMD EPYC).", "Our DFT code, PBEsol+U DFPT permittivity and Born charges with their ground state (24 atoms, 45 k-points, 288-point k-mesh for the field's response in a reduced basis, spin-polarised): 5.9 min on 32 vCPUs (Intel Xeon).", "Our DFT code, PBEsol+U relaxation (24 atoms, 36 k-points, spin-polarised, 8 steps): 2.2 min on 16 vCPUs (AMD EPYC).", "Our DFT code, PBEsol+U DFPT Γ-point phonons, permittivity and Born charges with their ground state (24 atoms, 36 k-points, 6×6×6 k-mesh for the field's response in a reduced basis, spin-polarised): 34 min on 32 vCPUs (AMD EPYC).", "Our DFT code, PBEsol+U single point with Berry-phase polarisation (24 atoms, 36 k-points, spin-polarised): 3.5 min on 4 vCPUs (AMD EPYC).", "Our DFT code, PBEsol+U single point with Berry-phase polarisation, 4 runs (24 atoms, 36 k-points, spin-polarised): 2.0 to 2.4 min each on 16 vCPUs (AMD EPYC), summing to 8.8 min.", "Together these used 50 vCPU-hours."]}}